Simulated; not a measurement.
{"formula": "Co3Ni3Si2", "space_group": "R3m", "property": "Bader charges", "method": {"name": "r²SCAN, with Bader's analysis of the density", "program": "our DFT code", "known_error": "In our tests on over 100 crystals, our DFT code's and VASP's mean charges of an element differed by 0.01 e in the median, and by about 0.3 e at most, in perchlorates, where our DFT code's match a calculation with all the electrons."}, "notes": ["Sites are numbered by element in the order of the structure's list, and are given only where an element's atoms differ by 0.05 e or more.", "A Bader charge is not an oxidation state: in a salt it's usually smaller, and in an alloy it also counts how the atoms share the space.", "Our own script averages the atoms' charges, and gives any maximum of the density on a bond between two like atoms of a non-metal or metalloid to those atoms.", "Electrons between the atoms, as in an electride, count as an atom's unless the density has a maximum there.", "The remaining notes are on the crystal's structure and ground state.", "r²SCAN puts the magnetic metals Cr, Fe and Co too low in energy beside many of their compounds, so one that has been made can seem unstable, most of all where that element is among its competing phases.", "r²SCAN can give a metal moments that are too large, or that the real one lacks, and can choose the wrong order."], "structure": {"cell": {"a": 3.921, "c": 19.174}, "sites": [["Co", "3a", 0, 0, 0], ["Co", "3a", 0, 0, 0.2478], ["Co", "3a", 0, 0, 0.4976], ["Ni", "3a", 0, 0, 0.3728], ["Ni", "3a", 0, 0, 0.7489], ["Ni", "3a", 0, 0, 0.8742], ["Si", "3a", 0, 0, 0.1235], ["Si", "3a", 0, 0, 0.6237]], "relaxed_in": "r²SCAN", "starting_structure": "a guess, made by putting other elements into another crystal's structure, and relaxing or resizing it with learned potentials"}, "values": {"mean_charges_e": {"Co": -0.1, "Ni": -0.08, "Si": 0.28}, "charges_of_unlike_sites_e": {"Ni1": 0.0, "Ni2": -0.28, "Ni3": 0.02, "Si1": 0.31, "Si2": 0.24}, "mean_basin_volumes_Å3": {"Co": 10.6, "Ni": 10.3, "Si": 11.2}}, "ground_state": {"method": "r²SCAN", "program": "our DFT code", "energy_above_hull_meV_per_atom": 97, "magnetic_order": "ferromagnetic"}, "run_times": {"this_property": ["Our DFT code, r²SCAN single point with Bader charges (8 atoms, 1,350 k-points, spin-polarised): 39 s on 16 vCPUs (AMD EPYC)."]}}